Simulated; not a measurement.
{"series": "A radical breaks one of a surface atom's bonds (the etchant: H; the surface: Si₀.₅Ge₀.₅(100)-(2×1), with one H on each dimer atom; the site: 2; the atom's end groups at first: H; the atom that the radical attacks: the reacting one; the kind of bond: one to the solid; the earlier steps' gas: H₂)", "what_changes": "the number of earlier steps on that atom, and where an atom has unlike bonds the one that breaks", "about": "These values are gathered from the members' own records, and the series may have further members that aren't given here. A pair of members is compared in the methods that have both. The methods disagree on it if two put it in opposite orders, each by more than any stated margin, and it's otherwise too close to tell if one is within that margin. Signs are counted likewise. A percentage is null where the mean size is within the margin. Agreement between methods doesn't show that they're right.", "quantities": [{"quantity": "the largest rise on the whole way from the reactants to the products, any desorption included, in eV", "methods_and_checks": ["Plane-wave PAW DFT on slabs in VASP 6.6.1, with no zero-point terms. A learned potential proposed the structures, r²SCAN+rVV10 converged them, and any other method is a single point on those. For five abstractions of H from silanes and germane by H or Br atoms in the gas, whose measured activation energies are 0.03 to 0.22 eV, r²SCAN+rVV10 and HSE06-D3(BJ) gave no barrier, and CCSD(T) on r²SCAN+rVV10's paths was 67% too low, so all missed our mark. The highest step of one atom's removal didn't predict the measured activation energies of eight whole etches of Si and SiO₂, and missed our mark. Three of those, all by halogens or their atoms, had a stage for which no path to a stable product was found, and the other five were off by 0.8 eV on average (about 80%). These checks, and any counts of repeated searches, are from calculations in our DFT code, another code. The quickest 26 of 28 steps that were searched afresh in both codes had the same sort of outcome, though in one a search found only a part of the path. Their r²SCAN+rVV10 barriers and other energies differed by a mean 0.018 eV (under 2%), and by at most 0.05 eV but for two reaction energies (0.13 and 0.28 eV), whose searches probably found different products. The other 2 weren't compared. RPBE has no dispersion term, so can put a state that dispersion binds, as it does a large adsorbed molecule, far too high. The methods' agreement is therefore also counted without it. A value “on a cluster” is a hybrid's on the slab, corrected to the named method on a cluster that is cut from it, and so isn't independent of that hybrid's."], "members": [{"member": "0, (*Ge)(*GeH)(*Si)SiH, bond to *Ge (a back bond)", "note": "No saddle was found. Its own record lists a doubt.", "r²SCAN+rVV10": 0.0}, {"member": "0, (*Ge)(*GeH)(*Si)SiH, bond to *Si (a back bond)", "note": "No saddle was found. Its own record lists a doubt.", "r²SCAN+rVV10": 0.0}, {"member": "1, (*Ge)(*Si)SiH₂, bond to *Si (a back bond)", "note": "No saddle was found. Its own record lists a doubt. Its path was found by leading the etchant in along one line, and a free one may react elsewhere first.", "r²SCAN+rVV10": 0.0}]}, {"quantity": "the reaction energy, in eV", "methods_and_checks": ["Plane-wave PAW DFT on slabs in VASP 6.6.1, with no zero-point terms. A learned potential proposed the structures, r²SCAN+rVV10 converged them, and any other method is a single point on those. For five abstractions of H from silanes and germane by H or Br atoms in the gas, whose measured activation energies are 0.03 to 0.22 eV, r²SCAN+rVV10 and HSE06-D3(BJ) gave no barrier, and CCSD(T) on r²SCAN+rVV10's paths was 67% too low, so all missed our mark. The highest step of one atom's removal didn't predict the measured activation energies of eight whole etches of Si and SiO₂, and missed our mark. Three of those, all by halogens or their atoms, had a stage for which no path to a stable product was found, and the other five were off by 0.8 eV on average (about 80%). These checks, and any counts of repeated searches, are from calculations in our DFT code, another code. The quickest 26 of 28 steps that were searched afresh in both codes had the same sort of outcome, though in one a search found only a part of the path. Their r²SCAN+rVV10 barriers and other energies differed by a mean 0.018 eV (under 2%), and by at most 0.05 eV but for two reaction energies (0.13 and 0.28 eV), whose searches probably found different products. The other 2 weren't compared. RPBE has no dispersion term, so can put a state that dispersion binds, as it does a large adsorbed molecule, far too high. The methods' agreement is therefore also counted without it. A value “on a cluster” is a hybrid's on the slab, corrected to the named method on a cluster that is cut from it, and so isn't independent of that hybrid's."], "members": [{"member": "0, (*Ge)(*GeH)(*Si)SiH, bond to *Ge (a back bond)", "note": "Its own record lists a doubt.", "r²SCAN+rVV10": -1.1, "HSE06-D3(BJ)": -1.02, "rev-vdW-DF2": -1.21, "RPBE": -1.01, "ωB97M-V on a cluster": -1.13}, {"member": "0, (*Ge)(*GeH)(*Si)SiH, bond to *Si (a back bond)", "note": "Its own record lists a doubt.", "r²SCAN+rVV10": -1.03, "HSE06-D3(BJ)": -0.97, "rev-vdW-DF2": -1.11, "RPBE": -0.91, "ωB97M-V on a cluster": -1.02}, {"member": "1, (*Ge)(*Si)SiH₂, bond to *Si (a back bond)", "note": "Its own record lists a doubt.", "r²SCAN+rVV10": -1.09, "CCSD(T) on a cluster": -1.07, "HSE06-D3(BJ)": -1.04, "rev-vdW-DF2": -1.2, "RPBE": -1.02, "ωB97M-V on a cluster": -1.1}], "agreement": {"margin": 0.03, "all methods but RPBE and ωB97M-V on a cluster and CCSD(T) on a cluster": {"on_each_member's_sign": {"agree": 3, "disagree": 0}, "on_each_pair's_order": {"agree": 2, "disagree": 0, "too_close_to_tell": 1}}, "all methods": {"on_each_member's_sign": {"agree": 3, "disagree": 0}, "on_each_pair's_order": {"agree": 2, "disagree": 0, "too_close_to_tell": 1}}, "HSE06-D3(BJ) against r²SCAN+rVV10": {"on_each_member's_sign": {"agree": 3, "disagree": 0}, "on_each_pair's_order": {"agree": 2, "disagree": 0, "too_close_to_tell": 1}, "mean_difference": 0.0633, "mean_absolute_difference_as_percent_of_the_mean_size": 5.9, "mean_absolute_difference_in_changes_between_members_as_percent_of_their_mean_size": 42.9}, "rev-vdW-DF2 against r²SCAN+rVV10": {"on_each_member's_sign": {"agree": 3, "disagree": 0}, "on_each_pair's_order": {"agree": 2, "disagree": 0, "too_close_to_tell": 1}, "mean_difference": -0.1, "mean_absolute_difference_as_percent_of_the_mean_size": 9.3, "mean_absolute_difference_in_changes_between_members_as_percent_of_their_mean_size": 42.9}, "RPBE against r²SCAN+rVV10": {"on_each_member's_sign": {"agree": 3, "disagree": 0}, "on_each_pair's_order": {"agree": 2, "disagree": 0, "too_close_to_tell": 1}, "mean_difference": 0.0933, "mean_absolute_difference_as_percent_of_the_mean_size": 8.7, "mean_absolute_difference_in_changes_between_members_as_percent_of_their_mean_size": 71.4}, "ωB97M-V on a cluster against r²SCAN+rVV10": {"on_each_member's_sign": {"agree": 3, "disagree": 0}, "on_each_pair's_order": {"agree": 2, "disagree": 0, "too_close_to_tell": 1}, "mean_difference": -0.01, "mean_absolute_difference_as_percent_of_the_mean_size": 1.6, "mean_absolute_difference_in_changes_between_members_as_percent_of_their_mean_size": 57.1}}}]}